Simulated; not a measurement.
{"series": "A free film of polar orthorhombic (Pca2₁) Hf0.5Zr0.5O2 with (111) faces, 6 layers of cations thick, at its crystal's own lattice, with 1 × (OH⁻ added on the polarisation's positive face and H⁺ added on its negative one) in the cell, doped with 1 × (a dopant's neutral group) in the cell", "what_changes": "the dopant", "about": "These values are gathered from the members' own records, and the series may have further members that aren't given here. A pair of members is compared in the methods that have both. The methods disagree on it if two put it in opposite orders, each by more than any stated margin, and it's otherwise too close to tell if one is within that margin. Signs are counted likewise. A percentage is null where the mean size is within the margin. Agreement between methods doesn't show that they're right.", "quantities": [{"quantity": "the segregation energy from the middle to the top layer, in eV for each atom of the first-named dopant", "methods_and_checks": ["Single points, in VASP unless another code is named, on r²SCAN+rVV10 structures that the learned potential PET-MAD searched, at 0 K with static nuclei. One-shot HSE06 is HSE06's energy and levels on r²SCAN+rVV10's orbitals, without self-consistency. Each member is in the lowest form that was found to keep its phase and its dopants' depth, and their sites in those needn't be alike. r²SCAN+rVV10's segregation energies, against 4 estimated from annealed surfaces (Y in ZrO2 and Al2O3, Ca in MgO and Mg in Al2O3): 143% off on average (our mark is 50%), and 3 are too large in size; 4 of 4 have the right sign. This missed our marks. Their trends across dopants, and the solution energies, are unchecked. A search with twice the effort, from another seed, found a lower form, by over 0.05 eV a cell, in 3 of 35 of the dopants' depths that keep their phase. The largest gain was 1.05 eV a cell, or 70% of their mean solution energy."], "members": [{"member": "2 N for O and 1 O vacancy", "note": "Its record lists doubts. Its top is the polarisation's negative face.", "r²SCAN+rVV10": -0.774, "r²SCAN": -0.767, "PBEsol": -0.603, "LDA": -0.577, "one-shot HSE06": -0.686}, {"member": "1 Sr for Hf and 1 O vacancy", "note": "Its record lists doubts. With the dopants in the middle, the bonds of a face's layer change by 0.41 Å, though the film passes our mark, so the values that count from it include that rearrangement. Its top is the polarisation's negative face.", "r²SCAN+rVV10": -2.459, "r²SCAN": -2.394, "PBEsol": -2.231, "LDA": -2.259, "one-shot HSE06": -2.402}, {"member": "1 La for Hf and 1 interstitial H", "note": "Its top is the polarisation's negative face.", "r²SCAN+rVV10": -2.329, "r²SCAN": -2.291, "PBEsol": -2.073, "LDA": -2.139, "one-shot HSE06": -2.262}, {"member": "2 Gd for Hf and 1 O vacancy", "note": "Its record lists doubts. Its top is the polarisation's negative face.", "r²SCAN+rVV10": -0.798, "r²SCAN": -0.75, "PBEsol": -0.696, "LDA": -0.716, "one-shot HSE06": -0.732}, {"member": "2 La for Hf and 1 O vacancy", "note": "Its record lists doubts. Its top is the polarisation's negative face.", "r²SCAN+rVV10": -1.11, "r²SCAN": -1.052, "PBEsol": -0.959, "LDA": -1.015, "one-shot HSE06": -0.989}, {"member": "2 Y for Hf and 1 O vacancy", "note": "Its record lists doubts. Its top is the polarisation's negative face.", "r²SCAN+rVV10": -0.805, "r²SCAN": -0.751, "PBEsol": -0.686, "LDA": -0.691, "one-shot HSE06": -0.716}, {"member": "1 Ge for Hf", "note": "Its record lists doubts. Its top is the polarisation's negative face.", "r²SCAN+rVV10": -0.648, "r²SCAN": -0.643, "PBEsol": -0.577, "LDA": -0.586, "one-shot HSE06": -0.653}, {"member": "1 Si for Hf", "note": "Its record lists doubts. Its top is the polarisation's negative face.", "r²SCAN+rVV10": -1.466, "r²SCAN": -1.439, "PBEsol": -1.369, "LDA": -1.483, "one-shot HSE06": -1.476}, {"member": "1 Ti for Hf", "note": "Its top is the polarisation's negative face.", "r²SCAN+rVV10": -0.303, "r²SCAN": -0.294, "PBEsol": -0.269, "LDA": -0.257, "one-shot HSE06": -0.282}], "agreement": {"margin": 0.03, "all methods": {"on_each_member's_sign": {"agree": 9, "disagree": 0}, "on_each_pair's_order": {"agree": 32, "disagree": 0, "too_close_to_tell": 4}}, "r²SCAN against r²SCAN+rVV10": {"on_each_member's_sign": {"agree": 9, "disagree": 0}, "on_each_pair's_order": {"agree": 33, "disagree": 0, "too_close_to_tell": 3}, "mean_difference": 0.0346, "mean_absolute_difference_as_percent_of_the_mean_size": 2.9, "mean_absolute_difference_in_changes_between_members_as_percent_of_their_mean_size": 3.3}, "PBEsol against r²SCAN+rVV10": {"on_each_member's_sign": {"agree": 9, "disagree": 0}, "on_each_pair's_order": {"agree": 33, "disagree": 0, "too_close_to_tell": 3}, "mean_difference": 0.137, "mean_absolute_difference_as_percent_of_the_mean_size": 11.5, "mean_absolute_difference_in_changes_between_members_as_percent_of_their_mean_size": 10.1}, "LDA against r²SCAN+rVV10": {"on_each_member's_sign": {"agree": 9, "disagree": 0}, "on_each_pair's_order": {"agree": 33, "disagree": 0, "too_close_to_tell": 3}, "mean_difference": 0.108, "mean_absolute_difference_as_percent_of_the_mean_size": 9.4, "mean_absolute_difference_in_changes_between_members_as_percent_of_their_mean_size": 10.5}, "one-shot HSE06 against r²SCAN+rVV10": {"on_each_member's_sign": {"agree": 9, "disagree": 0}, "on_each_pair's_order": {"agree": 33, "disagree": 0, "too_close_to_tell": 3}, "mean_difference": 0.0549, "mean_absolute_difference_as_percent_of_the_mean_size": 4.9, "mean_absolute_difference_in_changes_between_members_as_percent_of_their_mean_size": 6.2}}}, {"quantity": "the segregation energy from the middle to the bottom layer, in eV for each atom of the first-named dopant", "methods_and_checks": ["Single points, in VASP unless another code is named, on r²SCAN+rVV10 structures that the learned potential PET-MAD searched, at 0 K with static nuclei. One-shot HSE06 is HSE06's energy and levels on r²SCAN+rVV10's orbitals, without self-consistency. Each member is in the lowest form that was found to keep its phase and its dopants' depth, and their sites in those needn't be alike. r²SCAN+rVV10's segregation energies, against 4 estimated from annealed surfaces (Y in ZrO2 and Al2O3, Ca in MgO and Mg in Al2O3): 143% off on average (our mark is 50%), and 3 are too large in size; 4 of 4 have the right sign. This missed our marks. Their trends across dopants, and the solution energies, are unchecked. A search with twice the effort, from another seed, found a lower form, by over 0.05 eV a cell, in 3 of 35 of the dopants' depths that keep their phase. The largest gain was 1.05 eV a cell, or 70% of their mean solution energy."], "members": [{"member": "2 N for O and 1 O vacancy", "note": "Its record lists doubts. Its top is the polarisation's negative face.", "r²SCAN+rVV10": -1.029, "r²SCAN": -1.024, "PBEsol": -0.898, "LDA": -0.89, "one-shot HSE06": -1.006}, {"member": "1 Sr for Hf and 1 O vacancy", "note": "Its record lists doubts. With the dopants in the middle, the bonds of a face's layer change by 0.41 Å, though the film passes our mark, so the values that count from it include that rearrangement. Its top is the polarisation's negative face.", "r²SCAN+rVV10": -2.832, "r²SCAN": -2.79, "PBEsol": -2.601, "LDA": -2.631, "one-shot HSE06": -2.905}, {"member": "1 La for Hf and 1 interstitial H", "note": "Its top is the polarisation's negative face.", "r²SCAN+rVV10": -2.604, "r²SCAN": -2.587, "PBEsol": -2.439, "LDA": -2.563, "one-shot HSE06": -2.7}, {"member": "2 Gd for Hf and 1 O vacancy", "note": "Its record lists doubts. Its top is the polarisation's negative face.", "r²SCAN+rVV10": -1.192, "r²SCAN": -1.157, "PBEsol": -1.065, "LDA": -1.091, "one-shot HSE06": -1.176}, {"member": "2 La for Hf and 1 O vacancy", "note": "Its record lists doubts. Its top is the polarisation's negative face.", "r²SCAN+rVV10": -1.415, "r²SCAN": -1.356, "PBEsol": -1.263, "LDA": -1.351, "one-shot HSE06": -1.348}, {"member": "2 Y for Hf and 1 O vacancy", "note": "Its record lists doubts. Its top is the polarisation's negative face.", "r²SCAN+rVV10": -1.177, "r²SCAN": -1.136, "PBEsol": -1.048, "LDA": -1.069, "one-shot HSE06": -1.154}, {"member": "1 Ge for Hf", "note": "Its record lists doubts. Its top is the polarisation's negative face.", "r²SCAN+rVV10": -0.747, "r²SCAN": -0.745, "PBEsol": -0.746, "LDA": -0.75, "one-shot HSE06": -0.808}, {"member": "1 Si for Hf", "note": "Its record lists doubts. Its top is the polarisation's negative face.", "r²SCAN+rVV10": -1.494, "r²SCAN": -1.407, "PBEsol": -1.32, "LDA": -1.497, "one-shot HSE06": -1.47}, {"member": "1 Ti for Hf", "note": "Its top is the polarisation's negative face.", "r²SCAN+rVV10": -0.389, "r²SCAN": -0.376, "PBEsol": -0.354, "LDA": -0.376, "one-shot HSE06": -0.416}], "agreement": {"margin": 0.03, "all methods": {"on_each_member's_sign": {"agree": 9, "disagree": 0}, "on_each_pair's_order": {"agree": 35, "disagree": 0, "too_close_to_tell": 1}}, "r²SCAN against r²SCAN+rVV10": {"on_each_member's_sign": {"agree": 9, "disagree": 0}, "on_each_pair's_order": {"agree": 35, "disagree": 0, "too_close_to_tell": 1}, "mean_difference": 0.0334, "mean_absolute_difference_as_percent_of_the_mean_size": 2.3, "mean_absolute_difference_in_changes_between_members_as_percent_of_their_mean_size": 3.5}, "PBEsol against r²SCAN+rVV10": {"on_each_member's_sign": {"agree": 9, "disagree": 0}, "on_each_pair's_order": {"agree": 35, "disagree": 0, "too_close_to_tell": 1}, "mean_difference": 0.127, "mean_absolute_difference_as_percent_of_the_mean_size": 8.9, "mean_absolute_difference_in_changes_between_members_as_percent_of_their_mean_size": 8.7}, "LDA against r²SCAN+rVV10": {"on_each_member's_sign": {"agree": 9, "disagree": 0}, "on_each_pair's_order": {"agree": 35, "disagree": 0, "too_close_to_tell": 1}, "mean_difference": 0.0734, "mean_absolute_difference_as_percent_of_the_mean_size": 5.2, "mean_absolute_difference_in_changes_between_members_as_percent_of_their_mean_size": 9.0}, "one-shot HSE06 against r²SCAN+rVV10": {"on_each_member's_sign": {"agree": 9, "disagree": 0}, "on_each_pair's_order": {"agree": 35, "disagree": 0, "too_close_to_tell": 1}, "mean_difference": -0.0116, "mean_absolute_difference_as_percent_of_the_mean_size": 3.2, "mean_absolute_difference_in_changes_between_members_as_percent_of_their_mean_size": 7.0}}}, {"quantity": "the change in the top's vacuum level over the bottom's, with the dopants in the top layer, in eV", "methods_and_checks": ["Single points, in VASP unless another code is named, on r²SCAN+rVV10 structures that the learned potential PET-MAD searched, at 0 K with static nuclei. One-shot HSE06 is HSE06's energy and levels on r²SCAN+rVV10's orbitals, without self-consistency. Each member is in the lowest form that was found to keep its phase and its dopants' depth, and their sites in those needn't be alike. It hasn't been checked against measurements. A search with twice the effort, from another seed, found a lower form, by over 0.05 eV a cell, in 3 of 35 of the dopants' depths that keep their phase. The largest gain was 1.05 eV a cell, or 70% of their mean solution energy. With hydrogen on the faces, the levels depend on which of several nearly tied arrangements is lowest. In 33 of our first 94 watered films with several forms, those within 0.1 eV of each other differed by over 0.5 eV in the vacuum's step, and by up to 1.9 eV, or 30% of an ionisation energy. A doped film often has several nearly tied forms, and which is lowest can change the vacuum's step by 1 eV, or as much as its whole size."], "members": [{"member": "2 N for O and 1 O vacancy", "note": "Its record lists doubts. Its top is the polarisation's negative face.", "r²SCAN+rVV10": 0.3, "r²SCAN": 0.3, "PBEsol": 0.28, "LDA": 0.26}, {"member": "1 Sr for Hf and 1 O vacancy", "note": "Its record lists doubts. With the dopants in the middle, the bonds of a face's layer change by 0.41 Å, though the film passes our mark, so the values that count from it include that rearrangement. Its top is the polarisation's negative face.", "r²SCAN+rVV10": -0.82, "r²SCAN": -0.82, "PBEsol": -0.76, "LDA": -0.76}, {"member": "1 La for Hf and 1 interstitial H", "note": "Its top is the polarisation's negative face.", "r²SCAN+rVV10": -1.01, "r²SCAN": -1.01, "PBEsol": -0.97, "LDA": -0.98}, {"member": "2 Gd for Hf and 1 O vacancy", "note": "Its record lists doubts. Its top is the polarisation's negative face.", "r²SCAN+rVV10": -0.77, "r²SCAN": -0.77, "PBEsol": -0.71, "LDA": -0.72}, {"member": "2 La for Hf and 1 O vacancy", "note": "Its record lists doubts. Its top is the polarisation's negative face.", "r²SCAN+rVV10": -0.6, "r²SCAN": -0.6, "PBEsol": -0.59, "LDA": -0.6}, {"member": "2 Y for Hf and 1 O vacancy", "note": "Its record lists doubts. Its top is the polarisation's negative face.", "r²SCAN+rVV10": -0.91, "r²SCAN": -0.92, "PBEsol": -0.86, "LDA": -0.87}, {"member": "1 Ge for Hf", "note": "Its record lists doubts. Its top is the polarisation's negative face.", "r²SCAN+rVV10": 0.05, "r²SCAN": 0.05, "PBEsol": 0.03, "LDA": 0.03}, {"member": "1 Si for Hf", "note": "Its record lists doubts. Its top is the polarisation's negative face.", "r²SCAN+rVV10": 0.89, "r²SCAN": 0.9, "PBEsol": 0.87, "LDA": 0.88}, {"member": "1 Ti for Hf", "note": "Its top is the polarisation's negative face.", "r²SCAN+rVV10": 0.12, "r²SCAN": 0.12, "PBEsol": 0.11, "LDA": 0.11}], "agreement": {"margin": 0.05, "all methods": {"on_each_member's_sign": {"agree": 8, "disagree": 0, "too_close_to_tell": 1}, "on_each_pair's_order": {"agree": 35, "disagree": 0, "too_close_to_tell": 1}}, "r²SCAN against r²SCAN+rVV10": {"on_each_member's_sign": {"agree": 8, "disagree": 0, "too_close_to_tell": 1}, "on_each_pair's_order": {"agree": 35, "disagree": 0, "too_close_to_tell": 1}, "mean_difference": 0.0, "mean_absolute_difference_as_percent_of_the_mean_size": 0.4, "mean_absolute_difference_in_changes_between_members_as_percent_of_their_mean_size": 0.6}, "PBEsol against r²SCAN+rVV10": {"on_each_member's_sign": {"agree": 8, "disagree": 0, "too_close_to_tell": 1}, "on_each_pair's_order": {"agree": 35, "disagree": 0, "too_close_to_tell": 1}, "mean_difference": 0.0167, "mean_absolute_difference_as_percent_of_the_mean_size": 5.3, "mean_absolute_difference_in_changes_between_members_as_percent_of_their_mean_size": 5.4}, "LDA against r²SCAN+rVV10": {"on_each_member's_sign": {"agree": 8, "disagree": 0, "too_close_to_tell": 1}, "on_each_pair's_order": {"agree": 35, "disagree": 0, "too_close_to_tell": 1}, "mean_difference": 0.0111, "mean_absolute_difference_as_percent_of_the_mean_size": 4.8, "mean_absolute_difference_in_changes_between_members_as_percent_of_their_mean_size": 5.4}}}, {"quantity": "the solution energy in the middle, against the dopants' and the host's own compounds, in eV for each atom of the first-named dopant", "methods_and_checks": ["Single points, in VASP unless another code is named, on r²SCAN+rVV10 structures that the learned potential PET-MAD searched, at 0 K with static nuclei. One-shot HSE06 is HSE06's energy and levels on r²SCAN+rVV10's orbitals, without self-consistency. Each member is in the lowest form that was found to keep its phase and its dopants' depth, and their sites in those needn't be alike. r²SCAN+rVV10's segregation energies, against 4 estimated from annealed surfaces (Y in ZrO2 and Al2O3, Ca in MgO and Mg in Al2O3): 143% off on average (our mark is 50%), and 3 are too large in size; 4 of 4 have the right sign. This missed our marks. Their trends across dopants, and the solution energies, are unchecked. A search with twice the effort, from another seed, found a lower form, by over 0.05 eV a cell, in 3 of 35 of the dopants' depths that keep their phase. The largest gain was 1.05 eV a cell, or 70% of their mean solution energy."], "members": [{"member": "1 Sr for Hf and 1 O vacancy", "note": "Its record lists doubts. With the dopants in the middle, the bonds of a face's layer change by 0.41 Å, though the film passes our mark, so the values that count from it include that rearrangement. Its top is the polarisation's negative face.", "r²SCAN+rVV10": 1.064, "r²SCAN": 1.019, "PBEsol": 0.873, "LDA": 0.79, "one-shot HSE06": 0.995}, {"member": "2 Gd for Hf and 1 O vacancy", "note": "Its record lists doubts. Its top is the polarisation's negative face.", "r²SCAN+rVV10": 0.241, "r²SCAN": 0.239, "PBEsol": 0.169, "LDA": 0.092, "one-shot HSE06": 0.207}, {"member": "2 La for Hf and 1 O vacancy", "note": "Its record lists doubts. Its top is the polarisation's negative face.", "r²SCAN+rVV10": 0.36, "r²SCAN": 0.328, "PBEsol": 0.218, "LDA": 0.147, "one-shot HSE06": 0.236}, {"member": "2 Y for Hf and 1 O vacancy", "note": "Its record lists doubts. Its top is the polarisation's negative face.", "r²SCAN+rVV10": 0.304, "r²SCAN": 0.296, "PBEsol": 0.239, "LDA": 0.168, "one-shot HSE06": 0.259}, {"member": "1 Ge for Hf", "note": "Its record lists doubts. Its top is the polarisation's negative face.", "r²SCAN+rVV10": 1.173, "r²SCAN": 1.116, "PBEsol": 1.021, "LDA": 1.13, "one-shot HSE06": 1.117}, {"member": "1 Si for Hf", "note": "Its record lists doubts. Its top is the polarisation's negative face.", "r²SCAN+rVV10": 2.155, "r²SCAN": 2.219, "PBEsol": 1.927, "LDA": 1.886, "one-shot HSE06": 2.306}, {"member": "1 Ti for Hf", "note": "Its top is the polarisation's negative face.", "r²SCAN+rVV10": 0.393, "r²SCAN": 0.394, "PBEsol": 0.347, "LDA": 0.371, "one-shot HSE06": 0.457}], "agreement": {"margin": 0.03, "all methods": {"on_each_member's_sign": {"agree": 7, "disagree": 0}, "on_each_pair's_order": {"agree": 19, "disagree": 0, "too_close_to_tell": 2}}, "r²SCAN against r²SCAN+rVV10": {"on_each_member's_sign": {"agree": 7, "disagree": 0}, "on_each_pair's_order": {"agree": 21, "disagree": 0}, "mean_difference": -0.0113, "mean_absolute_difference_as_percent_of_the_mean_size": 3.7, "mean_absolute_difference_in_changes_between_members_as_percent_of_their_mean_size": 5.9}, "PBEsol against r²SCAN+rVV10": {"on_each_member's_sign": {"agree": 7, "disagree": 0}, "on_each_pair's_order": {"agree": 20, "disagree": 0, "too_close_to_tell": 1}, "mean_difference": -0.128, "mean_absolute_difference_as_percent_of_the_mean_size": 15.7, "mean_absolute_difference_in_changes_between_members_as_percent_of_their_mean_size": 10.7}, "LDA against r²SCAN+rVV10": {"on_each_member's_sign": {"agree": 7, "disagree": 0}, "on_each_pair's_order": {"agree": 20, "disagree": 0, "too_close_to_tell": 1}, "mean_difference": -0.158, "mean_absolute_difference_as_percent_of_the_mean_size": 19.4, "mean_absolute_difference_in_changes_between_members_as_percent_of_their_mean_size": 15.7}, "one-shot HSE06 against r²SCAN+rVV10": {"on_each_member's_sign": {"agree": 7, "disagree": 0}, "on_each_pair's_order": {"agree": 19, "disagree": 0, "too_close_to_tell": 2}, "mean_difference": -0.0161, "mean_absolute_difference_as_percent_of_the_mean_size": 9.5, "mean_absolute_difference_in_changes_between_members_as_percent_of_their_mean_size": 13.6}}}, {"quantity": "the solution energy in the top layer, against the dopants' and the host's own compounds, in eV for each atom of the first-named dopant", "methods_and_checks": ["Single points, in VASP unless another code is named, on r²SCAN+rVV10 structures that the learned potential PET-MAD searched, at 0 K with static nuclei. One-shot HSE06 is HSE06's energy and levels on r²SCAN+rVV10's orbitals, without self-consistency. Each member is in the lowest form that was found to keep its phase and its dopants' depth, and their sites in those needn't be alike. r²SCAN+rVV10's segregation energies, against 4 estimated from annealed surfaces (Y in ZrO2 and Al2O3, Ca in MgO and Mg in Al2O3): 143% off on average (our mark is 50%), and 3 are too large in size; 4 of 4 have the right sign. This missed our marks. Their trends across dopants, and the solution energies, are unchecked. A search with twice the effort, from another seed, found a lower form, by over 0.05 eV a cell, in 3 of 35 of the dopants' depths that keep their phase. The largest gain was 1.05 eV a cell, or 70% of their mean solution energy."], "members": [{"member": "1 Sr for Hf and 1 O vacancy", "note": "Its record lists doubts. With the dopants in the middle, the bonds of a face's layer change by 0.41 Å, though the film passes our mark, so the values that count from it include that rearrangement. Its top is the polarisation's negative face.", "r²SCAN+rVV10": -1.395, "r²SCAN": -1.375, "PBEsol": -1.358, "LDA": -1.469, "one-shot HSE06": -1.408}, {"member": "2 Gd for Hf and 1 O vacancy", "note": "Its record lists doubts. Its top is the polarisation's negative face.", "r²SCAN+rVV10": -0.557, "r²SCAN": -0.511, "PBEsol": -0.527, "LDA": -0.624, "one-shot HSE06": -0.525}, {"member": "2 La for Hf and 1 O vacancy", "note": "Its record lists doubts. Its top is the polarisation's negative face.", "r²SCAN+rVV10": -0.75, "r²SCAN": -0.725, "PBEsol": -0.742, "LDA": -0.868, "one-shot HSE06": -0.753}, {"member": "2 Y for Hf and 1 O vacancy", "note": "Its record lists doubts. Its top is the polarisation's negative face.", "r²SCAN+rVV10": -0.5, "r²SCAN": -0.455, "PBEsol": -0.447, "LDA": -0.523, "one-shot HSE06": -0.457}, {"member": "1 Ge for Hf", "note": "Its record lists doubts. Its top is the polarisation's negative face.", "r²SCAN+rVV10": 0.525, "r²SCAN": 0.473, "PBEsol": 0.445, "LDA": 0.544, "one-shot HSE06": 0.464}, {"member": "1 Si for Hf", "note": "Its record lists doubts. Its top is the polarisation's negative face.", "r²SCAN+rVV10": 0.689, "r²SCAN": 0.781, "PBEsol": 0.558, "LDA": 0.403, "one-shot HSE06": 0.83}, {"member": "1 Ti for Hf", "note": "Its top is the polarisation's negative face.", "r²SCAN+rVV10": 0.09, "r²SCAN": 0.1, "PBEsol": 0.078, "LDA": 0.113, "one-shot HSE06": 0.174}], "agreement": {"margin": 0.03, "all methods": {"on_each_member's_sign": {"agree": 7, "disagree": 0}, "on_each_pair's_order": {"agree": 20, "disagree": 1}}, "r²SCAN against r²SCAN+rVV10": {"on_each_member's_sign": {"agree": 7, "disagree": 0}, "on_each_pair's_order": {"agree": 21, "disagree": 0}, "mean_difference": 0.0266, "mean_absolute_difference_as_percent_of_the_mean_size": 6.4, "mean_absolute_difference_in_changes_between_members_as_percent_of_their_mean_size": 5.6}, "PBEsol against r²SCAN+rVV10": {"on_each_member's_sign": {"agree": 7, "disagree": 0}, "on_each_pair's_order": {"agree": 21, "disagree": 0}, "mean_difference": -0.0136, "mean_absolute_difference_as_percent_of_the_mean_size": 7.8, "mean_absolute_difference_in_changes_between_members_as_percent_of_their_mean_size": 8.8}, "LDA against r²SCAN+rVV10": {"on_each_member's_sign": {"agree": 7, "disagree": 0}, "on_each_pair's_order": {"agree": 20, "disagree": 1}, "mean_difference": -0.0751, "mean_absolute_difference_as_percent_of_the_mean_size": 13.5, "mean_absolute_difference_in_changes_between_members_as_percent_of_their_mean_size": 13.3}, "one-shot HSE06 against r²SCAN+rVV10": {"on_each_member's_sign": {"agree": 7, "disagree": 0}, "on_each_pair's_order": {"agree": 21, "disagree": 0}, "mean_difference": 0.0319, "mean_absolute_difference_as_percent_of_the_mean_size": 8.4, "mean_absolute_difference_in_changes_between_members_as_percent_of_their_mean_size": 9.0}}}]}